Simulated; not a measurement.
{"formula": "BaSrAuO3", "space_group": "C2/m", "property": "electronic permittivity and Born charges", "method": {"name": "HSE06 perturbation theory, with the ions held, on the structure from r²SCAN, in its magnetic order and averaged over that order's domains", "program": "dft", "known_error": "In our tests of HSE06 on 15 magnetic insulators, beside four in which it gave no value or didn't finish, the electronic permittivity was typically 6% from the measured one, and no crystal's mean error was much over 10%, except in two compounds of Eu, whose values were 20 and 51% too high."}, "notes": ["The structure's stability wasn't tested in HSE06.", "The values leave out spin–orbit coupling.", "The remaining notes are on the crystal's structure and ground state.", "The ground state leaves out spin–orbit coupling, which may narrow its gap.", "r²SCAN can choose the wrong magnetic order, or give one to a crystal that really has none."], "caution": "Some of these results are doubtful; see the notes after them.", "values": {"electronic_permittivity": null, "refractive_index": null, "principal_refractive_indices": null, "birefringence": null, "reflectance_below_the_gap": null, "electronic_polarisability_Å3_per_formula_unit": null, "electronic_permittivity_tensor": null, "born_charges_e": null}, "structure": {"cell": {"a": 13.445, "b": 4.377, "c": 7.283, "beta": 105.53}, "sites": [["Ba", "4i", 0.1453, 0, 0.0747], ["Sr", "4i", 0.1467, 0, 0.5709], ["Au", "4i", 0.4982, 0, 0.7342], ["O", "4i", 0.0005, 0, 0.2682], ["O", "4i", 0.3375, 0, 0.6582], ["O", "4i", 0.3421, 0, 0.1844]], "relaxed_in": "r²SCAN", "starting_structure": "a calculated one from the Alexandria database"}, "ground_state": {"method": "r²SCAN", "program": "dft", "energy_above_hull_meV_per_atom": 78, "magnetic_order": "antiferromagnetic", "kind_of_order_is_decided_in_this_method": false}, "notes_on_the_results": {"notes": ["The numbers that follow are only as calculated, and are too unsure to count as results. The response to a field didn't converge with the k-points of our usual mesh, and a run on a finer one gave no result.", "Electronic permittivity ε∞, with the ions held: 54.65 along b, and from 4.13 to 4.99 in the plane of a and c, with a mean of 21.26. Well below the gap and above the vibrations, the mean gives a refractive index of 4.611, and the birefringence is 5.361.", "Born charges in e, as means over directions: Ba +2.74 (principal values +2.42, +2.74 and +3.06), Sr +2.55 (principal values +2.30, +2.54 and +2.80), Au +2.16 (principal values −0.41, +2.02 and +4.89), O1 −2.91 (principal values −5.58, −1.63 and −1.53), O2 −2.25 (principal values −3.09, −2.04 and −1.63), O3 −2.28 (principal values −3.26, −1.98 and −1.61).", "Where the gap without exact exchange is narrow or closed, as it is here, HSE06's electronic permittivity can be far off.", "The remaining notes are on the crystal's structure and ground state.", "The magnetic order is undecided, since the lowest states are too close to rank with confidence.", "In r²SCAN, a gap as narrow as this crystal's is often half the real one, or less."]}, "run_times": {"this_property": ["HSE06 single point (24 atoms, 18 k-points, spin-polarised): 2.8 min on 16 vCPUs (Intel Xeon).", "HSE06 DFPT permittivity and Born charges with their ground state (24 atoms, 18 k-points, spin-polarised): 51 min on 32 vCPUs (Intel Xeon).", "PBEsol single point (24 atoms, 24 k-points, spin-polarised): 4.2 min on 4 vCPUs (Intel Xeon).", "PBEsol single point, 4 runs: from 17 s (24 atoms, 245 k-points) to 1.9 min (24 atoms, 245 k-points, spin-polarised) on 16 vCPUs, summing to 3.4 min.", "PBEsol single point with band energies (12 atoms, 225 k-points, bands at 282 k-points): 14 s on 16 vCPUs (Intel Xeon).", "HSE06 DFPT permittivity and Born charges with their ground state, unfinished (24 atoms, 80 k-points, spin-polarised): 20 h on 32 vCPUs (Intel Xeon).", "Together these used 669 vCPU-hours."]}}